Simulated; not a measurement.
{"formula": "GdMnCl6", "space_group": "C2", "property": "effective masses", "method": {"name": "r²SCAN+U+rVV10 without spin–orbit coupling or phonons, as the bare bands' conductivity masses, averaged over each edge's carriers at 300 K", "program": "The DFT code and BoltzTraP2 26.3.1"}, "notes": ["The layers lie in the ab plane.", "A carrier's mass is the harmonic mean over directions.", "The distance to the next band is the least at one k-point, among the states within 0.1 eV of the edge.", "A density-of-states mass is that of one band with both spins which would hold as many carriers.", "Spin–orbit coupling on its heavy atoms can change the masses markedly.", "The moments are held in their order, which a real crystal may have lost at 300 K. Another order, even of nearly the same energy, can halve or double a heavy mass.", "These masses can depend strongly on the U, and with the same U two codes differed by a quarter in one of our tests. Real carriers in such a crystal may hop as small polarons, which are left out.", "Coordinates of k are in the reciprocal axes of the conventional cell.", "The remaining notes are on the crystal's structure and ground state.", "In our tests on five chlorides and bromides, the gap in r²SCAN with a U was up to 1.5 eV too narrow.", "r²SCAN+U+rVV10 can choose the wrong magnetic order, or give one to a crystal that really has none."], "caution": "Some of these results are doubtful; see the notes after them.", "structure": {"cell": {"a": 6.359, "b": 11.506, "c": 6.085, "beta": 108.54}, "sites": [["Gd", "2a", 0, 0, 0], ["Mn", "2a", 0, 0.3228, 0], ["Cl", "4c", 0.2254, 0.3237, 0.773], ["Cl", "4c", 0.2299, 0.1702, 0.253], ["Cl", "4c", 0.2336, 0.4714, 0.2537]], "relaxed_in": "r²SCAN+U+rVV10 (U = 1.7 eV on Mn)", "starting_structure": "a calculated one from the Open Quantum Materials Database"}, "values": {"electron_mass_mₑ": 3.2, "electron_masses_by_direction_mₑ": {"at 7° from [101]": 2.2, "along b": 3.5, "at 4° from [10−1]": 5.1}, "electron_mass_within_layers_mₑ": 3.6, "electron_density_of_states_mass_mₑ": 2.5, "effective_density_of_conduction_states_at_300_K_per_cm3": 1e+20, "conduction_bottom_at": "near k = (0.32, 0, −0.27)", "distance_to_the_next_conduction_band_of_its_spin_eV": 2.75, "distance_to_the_conduction_bottom_of_the_other_spin_eV": 2.68, "hole_mass_mₑ": 2.0, "hole_masses_by_direction_mₑ": {"at 10° from [101]": 0.99, "along b": 2.3, "at 7° from [10−1]": 23}, "hole_mass_within_layers_mₑ": 2.9, "hole_density_of_states_mass_mₑ": 2.0, "effective_density_of_valence_states_at_300_K_per_cm3": 7.2e+19, "valence_top_at": "zone-boundary point k = (0, 1, 0)", "distance_to_the_next_valence_band_of_its_spin_eV": 0.83, "distance_to_the_valence_top_of_the_other_spin_eV": 0.81}, "ground_state": {"method": "r²SCAN+U+rVV10", "program": "dft", "energy_above_hull_meV_per_atom": 59, "magnetic_order": "ferrimagnetic", "kind_of_order_is_decided_in_this_method": false}, "notes_on_the_results": {"notes": ["The gap of these bands, 0.41 eV, is well under HSE06's, 1.44, but HSE06 can overstate the gaps of such compounds, so either may be the nearer.", "The real crystal may be a metal, without these band edges.", "The remaining notes are on the crystal's structure and ground state.", "The magnetic order is undecided, since the lowest states are too close to rank with confidence.", "The gap depends on the order: in r²SCAN+U+rVV10 and on the same k-points, another state, with opposed spins and no net moment, has a gap that is 0.12 eV wider."], "on_the_method": {"known_error": "We have no test on magnets or on bands as narrow as its electrons', whose masses depend strongly on the functional and the U, and whose real carriers often hop as small polarons."}}, "run_times": {"this_property": ["r²SCAN+U+rVV10 single point with band energies, 6 runs (8 atoms, 192 k-points, spin-polarised): from 13 s (bands at 1 k-point) to 65 s (bands at 320 k-points) on 16 vCPUs (Intel Xeon), summing to 3.2 min.", "BoltzTraP2, band interpolation and Boltzmann transport (8 atoms, 2 bands, 595 irreducible k-points): 5 s on 4 vCPUs (AMD EPYC).", "Together these used 51 vCPU-minutes."]}}